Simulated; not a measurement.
{"formula": "SnO2", "crystal": "SnO2", "space_group": "P4_2/mnm", "property": "how much a point defect lowers the lattice thermal conductivity", "of": {"defect": "Al on Sn's site", "site": "2a (0, 0, 0)", "charge": -1, "unpaired_electrons": 0, "guest's_distance_from_that_site_in_r²SCAN_Å": 0.0, "masses_amu": {"Al": 27.0, "Sn": 118.7}, "1e20_per_cm3_as_percent_of_the_atoms": 0.12}, "series": ["Defects on Sn's site in SnO2, at a charge of −1, as scatterers of heat", "Al on Sn's site in SnO2, at each charge, as a scatterer of heat", "Al on Sn's site in different crystals, at a charge of −1, as a scatterer of heat"], "method": {"programs": "VASP 6.6.1 for the forces, phono3py 4.13 for three-phonon scattering and the Boltzmann equation, FourPhonon 1.3 for four-phonon scattering, and our own scripts for the sum over the three lowest branches, isotope scattering (by Tamura's formula), relaxations, force constants and T-matrix", "steps": ["The defect's spin and starting structure were taken from a separate search of ours in VASP, among several structures. By that search's energies in r²SCAN, set against HSE06's band edges, this is its stable charge for Fermi levels from 1.13 to 2.85 eV above the valence-band top, in a gap of 2.85 eV.", "It was relaxed in r²SCAN in supercells of 72 and 192 sites, and from r²SCAN's structure in HSE06 and in PBEsol in 72, each at that method's own lattice constants, in a uniform background charge. Its distances and stretching constants are given for the large supercell in r²SCAN, and for the small one in the other two.", "In each of those, force constants were calculated for the guest and its first neighbours, and for any far-moved or spin-bearing atoms and their neighbours, by moves of ±0.02 Å, with symmetry used for equivalent atoms. In r²SCAN's small supercell that was done for the nearest 9 atoms, out to about the second neighbours, and every method takes the outer ones' part from there. HSE06 and PBEsol take the change from the small supercell to the large one from r²SCAN. Further out, to about 9 Å, the change in the force constants comes from the defect's strain and the pure crystal's third-order constants.", "Each phonon's rate of scattering is the T-matrix's, which holds to all orders for one defect in an endless crystal (after Mingo and others, 2010). It's averaged over the defect's orientations, multiplied by the concentration, and added to the phonon's other rates. A rate that is given for a frequency is a weighted mean over the phonons within about 12% of it, each scaled to it as the fourth power (or within about 20% and as the square, for the pure crystal's). So near a sharp resonance it can be far from the rate at that very frequency. Mass and bonds interfere, so their separate parts don't add up to the whole. A resonance here is a frequency at which one scattering channel's phase shift rises through an odd multiple of π/2, where that channel scatters as strongly as it can. It may be sharp or very broad, and is counted only if the shift goes on by at least 0.1π before it falls back. The shifts are found with the crystal's spectrum smoothed over about 0.2% of its highest frequency, so a resonance that needs a sharper feature of that spectrum, such as a flat band's edge, isn't counted. In 200 tests on coarser grids of frequencies and wavevectors, 96% gave the same result within 3%. In the others the lowest resonance moved by up to 60%, or was found on only one grid.", "The pure crystal was relaxed in each method, at 0 K and with no thermal expansion. HSE06's was relaxed in r²SCAN with the hybrid's change in the forces and stress added, as found in a supercell of 72 atoms.", "Its harmonic force constants come from moving each atom by ±0.02 Å, in r²SCAN in a supercell of 192 atoms. HSE06's and PBEsol's are those, plus the method's own difference from r²SCAN in 72 atoms. Each supercell has one k-point, away from Γ, and a cutoff of 420 eV. The dipoles' long-range part has VASP's Born charges in PBEsol, and the electronic permittivity in r²SCAN from our DFT code. It's multiplied by 1.06 in HSE06 and 0.89 in PBEsol, as fitted to their distant force constants.", "Its third- and fourth-order constants were fitted to the forces in small, randomly shaken supercells, in r²SCAN and in PBEsol. HSE06 has no fit of its own. It takes r²SCAN's, with the third order multiplied by 1.00, the ratio of the two methods' cubic forces in one shaken supercell.", "The conductivity is the lattice's alone, with three-phonon, four-phonon and natural isotope scattering, and is a mean over directions unless one is named. Relaxation times were summed over a mesh of 7,225 wavevectors, except in the three lowest branches, which our own script summed over 6,000 distinct ones that crowd towards Γ. There the three- and four-phonon rates are interpolated, with the three-phonon ones near Γ calculated on meshes two and four times as fine. For longer waves than were calculated, both are taken to fall as the square of the frequency. What the full solution of the Boltzmann equation adds to the relaxation times' result was taken from a mesh of 1,053 wavevectors, and the tunnelling between branches was added."], "known_error": "This method missed our pass mark against measurements at 300 K. For 11 impurities that give few free carriers, r²SCAN's added thermal resistivity is typically off by a factor of 1.6, either way, where the mark was 1.5. The worst three are off by 2.5 to 3, and the conductivity itself typically by 22%. Of 21 pairs of their samples that differ clearly, 15 are in the right order. A twelfth impurity gave no result. No oxide is in that check. It's much worse for dopants that give free carriers. For five in Si, 3C-SiC and GaN, the measured added resistivity is typically four times r²SCAN's, and can be far more, probably because the carriers' own scattering is left out. So these values aren't those of a crystal with that many free carriers. The change in the force constants is cut off beyond the nearest atoms, in every method alike. Against r²SCAN's own forces for a frozen sound wave, on ten dopants, that put the bonds' part of the scattering off by about 10% in the middle of the acoustic band, and by a typical factor of 1.5 (2.7 at worst) at the lowest frequencies tested, either way. Against published calculations of 12 defects, r²SCAN's added resistivity is within 40% for nine. For three shallow dopants it's about two to four times smaller than theirs, which we haven't explained."}, "results": {"r²SCAN": {"mean_conductivity_at_300_K_without_free_carriers_W_per_m_K": {"pure": 47.4, "1e17 per cm³": 47.4, "1e18 per cm³": 47.3, "1e19 per cm³": 46.2, "1e20 per cm³": 38.9, "1e21 per cm³": 20.5}, "defects_per_cm3_that_lower_it_by": {"a tenth": 4.7e+19, "half": 6.8e+20}, "with_1e20_defects_per_cm3": {"fall_at_300_K_percent": 18, "added_thermal_resistivity_at_300_K_m_K_per_kW": 4.6, "conductivity_at_300_K_with_part_of_the_scattering_W_per_m_K": {"the change of mass alone": 40.9, "the change of the bonds alone": 40.6}, "other_conductivities_W_per_m_K": {"across c, at 300 K": {"pure": 41.5, "with_defects": 34.8}, "along c, at 300 K": {"pure": 59.2, "with_defects": 47.1}, "at 200 K": {"pure": 80.8, "with_defects": 59.8}, "at 400 K": {"pure": 33.2, "with_defects": 28.7}, "at 600 K": {"pure": 20.8, "with_defects": 18.9}, "with boundaries that limit free paths to 20 nm, at 300 K": {"pure": 12.1, "with_defects": 10.5}, "with boundaries that limit free paths to 100 nm, at 300 K": {"pure": 23.9, "with_defects": 19.4}, "with boundaries that limit free paths to 1000 nm, at 300 K": {"pure": 37.8, "with_defects": 30.1}}, "below_which_half_of_the_heat_is_carried_by_relaxation_times_at_300_K": {"frequency_THz": {"pure": 3.1}, "free_path_nm": {"pure": 80}}, "mean_scattering_rates_of_phonons_at_300_K_per_ns": {"1.5 THz": {"by_the_defects": 0.9, "by_their_mass_alone": 0.43, "by_their_bonds_alone": 0.4, "in_the_pure_crystal": 15}, "2 THz": {"by_the_defects": 2.8, "by_their_bonds_alone": 1.2, "in_the_pure_crystal": 26}, "3 THz": {"by_the_defects": 14, "by_their_mass_alone": 7.5, "by_their_bonds_alone": 8.9, "in_the_pure_crystal": 52}, "4 THz": {"by_the_defects": 41, "by_their_mass_alone": 27, "by_their_bonds_alone": 37, "in_the_pure_crystal": 90}, "6 THz": {"by_the_defects": 82, "by_their_mass_alone": 59, "by_their_bonds_alone": 44, "in_the_pure_crystal": 170}, "8 THz": {"by_the_defects": 95, "by_their_mass_alone": 39, "by_their_bonds_alone": 97, "in_the_pure_crystal": 230}}}, "lowest_resonance": {"frequency_THz": 4.6}, "the_guest's_neighbours": [{"to": "4 O", "stretching_constant_eV_per_Å2": 2.1}, {"to": "2 O", "distance_Å": 1.98, "stretching_constant_eV_per_Å2": 1.0}], "Sn's_neighbours_in_the_pure_crystal": [{"to": "6 O", "distance_Å": 2.07, "stretching_constant_eV_per_Å2": 7.8}], "principal_stiffnesses_against_moving_that_atom_alone_eV_per_Å2": {"Al": [10.8, 12.5, 18.0], "Sn in the pure crystal": [20.3, 25.1, 33.6]}}, "HSE06": {"mean_conductivity_at_300_K_without_free_carriers_W_per_m_K": {"pure": 47.9, "1e17 per cm³": 47.9, "1e18 per cm³": 47.8, "1e19 per cm³": 46.8, "1e20 per cm³": 39.6, "1e21 per cm³": 20.9}, "defects_per_cm3_that_lower_it_by": {"a tenth": 4.9e+19, "half": 7e+20}, "with_1e20_defects_per_cm3": {"fall_at_300_K_percent": 17, "added_thermal_resistivity_at_300_K_m_K_per_kW": 4.4, "conductivity_at_300_K_with_part_of_the_scattering_W_per_m_K": {"the change of mass alone": 41.6, "the change of the bonds alone": 40.9}, "other_conductivities_W_per_m_K": {"across c, at 300 K": {"pure": 41.7, "with_defects": 35.2}, "along c, at 300 K": {"pure": 60.4, "with_defects": 48.4}, "at 200 K": {"pure": 82.1, "with_defects": 61.1}, "at 400 K": {"pure": 33.6, "with_defects": 29.3}, "at 600 K": {"pure": 21.0, "with_defects": 19.2}, "with boundaries that limit free paths to 20 nm, at 300 K": {"pure": 12.4, "with_defects": 10.8}, "with boundaries that limit free paths to 100 nm, at 300 K": {"pure": 24.1, "with_defects": 19.7}, "with boundaries that limit free paths to 1000 nm, at 300 K": {"pure": 38.1, "with_defects": 30.7}}, "below_which_half_of_the_heat_is_carried_by_relaxation_times_at_300_K": {"frequency_THz": {"pure": 3.1}, "free_path_nm": {"pure": 83}}, "mean_scattering_rates_of_phonons_at_300_K_per_ns": {"1.5 THz": {"by_the_defects": 0.89, "by_their_mass_alone": 0.42, "by_their_bonds_alone": 0.41, "in_the_pure_crystal": 14}, "2 THz": {"by_the_defects": 2.7, "by_their_mass_alone": 1.3, "by_their_bonds_alone": 1.3, "in_the_pure_crystal": 25}, "3 THz": {"by_the_defects": 14, "by_their_mass_alone": 7.4, "by_their_bonds_alone": 9.7, "in_the_pure_crystal": 51}, "4 THz": {"by_the_defects": 41, "by_their_mass_alone": 27, "by_their_bonds_alone": 38, "in_the_pure_crystal": 90}, "6 THz": {"by_the_defects": 80, "by_their_mass_alone": 59, "by_their_bonds_alone": 44, "in_the_pure_crystal": 170}, "8 THz": {"by_the_defects": 81, "by_their_mass_alone": 33, "by_their_bonds_alone": 84, "in_the_pure_crystal": 220}}}, "lowest_resonance": {"frequency_THz": 4.6}, "the_guest's_neighbours": [{"to": "4 O"}, {"to": "2 O", "distance_Å": 1.98, "stretching_constant_eV_per_Å2": 0.7}], "Sn's_neighbours_in_the_pure_crystal": [{"to": "6 O", "distance_Å": 2.06, "stretching_constant_eV_per_Å2": 7.6}], "principal_stiffnesses_against_moving_that_atom_alone_eV_per_Å2": {"Al": [10.4, 12.4, 17.8], "Sn in the pure crystal": [20.4, 24.5, 33.9]}}, "PBEsol": {"mean_conductivity_at_300_K_without_free_carriers_W_per_m_K": {"pure": 38.6, "1e17 per cm³": 38.6, "1e18 per cm³": 38.5, "1e19 per cm³": 37.7, "1e20 per cm³": 31.9, "1e21 per cm³": 17.4}, "defects_per_cm3_that_lower_it_by": {"a tenth": 4.9e+19, "half": 7.4e+20}, "with_1e20_defects_per_cm3": {"fall_at_300_K_percent": 17, "added_thermal_resistivity_at_300_K_m_K_per_kW": 5.4, "conductivity_at_300_K_with_part_of_the_scattering_W_per_m_K": {"the change of mass alone": 33.7, "the change of the bonds alone": 33.6}, "other_conductivities_W_per_m_K": {"across c, at 300 K": {"pure": 33.7, "with_defects": 28.6}, "along c, at 300 K": {"pure": 48.3, "with_defects": 38.6}, "at 200 K": {"pure": 65.4, "with_defects": 49.0}, "at 400 K": {"pure": 27.1, "with_defects": 23.6}, "at 600 K": {"pure": 16.9, "with_defects": 15.5}, "with boundaries that limit free paths to 20 nm, at 300 K": {"pure": 10.9, "with_defects": 9.49}, "with boundaries that limit free paths to 100 nm, at 300 K": {"pure": 20.7, "with_defects": 16.9}, "with boundaries that limit free paths to 1000 nm, at 300 K": {"pure": 31.4, "with_defects": 25.3}}, "below_which_half_of_the_heat_is_carried_by_relaxation_times_at_300_K": {"frequency_THz": {"pure": 3.0}, "free_path_nm": {"pure": 68}}, "mean_scattering_rates_of_phonons_at_300_K_per_ns": {"1.5 THz": {"by_the_defects": 1.1, "by_their_mass_alone": 0.5, "by_their_bonds_alone": 0.45, "in_the_pure_crystal": 19}, "2 THz": {"by_the_defects": 3.4, "by_their_mass_alone": 1.7, "by_their_bonds_alone": 1.5, "in_the_pure_crystal": 33}, "3 THz": {"by_the_defects": 22, "by_their_mass_alone": 10, "by_their_bonds_alone": 15, "in_the_pure_crystal": 65}, "4 THz": {"by_the_defects": 42, "by_their_mass_alone": 35, "by_their_bonds_alone": 40, "in_the_pure_crystal": 110}, "6 THz": {"by_the_defects": 69, "by_their_mass_alone": 48, "by_their_bonds_alone": 37, "in_the_pure_crystal": 170}, "8 THz": {"by_the_defects": 110, "by_their_mass_alone": 63, "by_their_bonds_alone": 96, "in_the_pure_crystal": 310}}}, "lowest_resonance": {"frequency_THz": 4.3}, "the_guest's_neighbours": [{"to": "4 O", "stretching_constant_eV_per_Å2": 2.0}, {"to": "2 O", "distance_Å": 1.98, "stretching_constant_eV_per_Å2": 1.3}], "Sn's_neighbours_in_the_pure_crystal": [{"to": "6 O", "distance_Å": 2.07, "stretching_constant_eV_per_Å2": 7.3}], "principal_stiffnesses_against_moving_that_atom_alone_eV_per_Å2": {"Al": [10.1, 11.9, 17.3], "Sn in the pure crystal": [18.6, 22.7, 31.2]}}}, "structure": {"host": {"cell_in_Å": {"r²SCAN": {"a": 4.765, "c": 3.207}, "HSE06": {"a": 4.756, "c": 3.194}, "PBEsol": {"a": 4.772, "c": 3.216}}, "sites_in_r²SCAN": [["Sn", "2a", 0.0, 0.0, 0.0], ["O", "4f", 0.3058, 0.3058, 0.0]], "starting_structure": "a measured one from the Crystallography Open Database"}, "the_guest's_place_in_r²SCAN_as_fractions_of_the_cell": [0.0, 0.0, 0.0], "nearby_atoms_in_r²SCAN_in_Å_from_the_guest_with_x_along_a_and_y_in_the_plane_of_a_and_b": [["Al", 0.0, 0.0, 0.0], ["O", 0.9, -0.9, 1.49], ["O", -0.9, 0.9, 1.49], ["O", 0.9, -0.9, -1.49], ["O", -0.9, 0.9, -1.49], ["O", 1.4, 1.4, 0.0], ["O", -1.4, -1.4, 0.0], ["Sn", 0.0, 0.0, 3.11], ["Sn", 0.0, 0.0, -3.11]]}, "notes": {"on all the methods": ["These values are for this defect alone, spread at random, with no clusters or precipitates. The higher concentrations may be far more than the crystal can dissolve.", "A charged defect comes with free carriers or with other defects that balance its charge, and their own scattering is left out, as is any heat that carriers conduct. For a shallow dopant, the free carriers can scatter more than the dopant does.", "The charge's pull on the ions is included only within the supercell. In 16 tests in r²SCAN, carrying it on to 11 Å by Coulomb's law typically raised the added resistivity by about 10% (from −4 to +21%), so it's probably a little low here, unless other charges screen that pull. The rates at the lowest frequencies typically rose by half, and at most nearly threefold, while some others fell. In 56 more tests it moved the lowest resonance by over 10% in about a tenth, and at most by a factor of two.", "Spin–orbit coupling is left out.", "In r²SCAN, the added resistivity at 1e20 per cm³ changes by 1.9% without the finest mesh of wavevectors, by relaxation times, and by 1.9% if the second neighbours' own force constants come from the strain alone.", "The pure crystal's own force constants and scattering rates were calculated once beforehand, in 563 core-hours, which the runs below leave out.", "VASP prints its BRMIX warning once in a charged cell's first, rough run, since that starts from neutral atoms' density. That one is harmless."]}, "run_times": ["r²SCAN relaxation in VASP (72 atoms): 517 s on 16 vCPUs (AMD EPYC).", "r²SCAN force constants in VASP (72 atoms): 1,527 s on 16 vCPUs (AMD EPYC).", "the change in the force constants, and the supercell's stability, 4 runs: 1 to 2 s each on 4 vCPUs (AMD EPYC, Intel Xeon).", "r²SCAN relaxation in VASP (192 atoms): 2,675 s on 32 vCPUs (Intel Xeon).", "r²SCAN force constants in VASP, 3 runs (192 atoms): 2,371 to 3,636 s each on 32 vCPUs (AMD EPYC).", "the T-matrix, and the Boltzmann equation in phono3py, 3 runs: 224 to 276 s each on 16 vCPUs (AMD EPYC, Intel Xeon).", "the scattering's phase shifts, for any resonances, 3 runs: 79 to 92 s each on 16 vCPUs (AMD EPYC, Intel Xeon).", "HSE06 relaxation in VASP (72 atoms): 534 s on 32 vCPUs (Intel Xeon).", "HSE06 force constants in VASP, 3 runs (72 atoms): 1,395 to 1,617 s each on 32 vCPUs (AMD EPYC).", "PBEsol relaxation in VASP (72 atoms): 99 s on 16 vCPUs (Intel Xeon).", "PBEsol force constants in VASP (72 atoms): 587 s on 16 vCPUs (Intel Xeon)."]}